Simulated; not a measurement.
{"formula": "C14H14ClN3O", "space_group": "P-1", "property": "relaxed structure and formation energy", "method": {"name": "r²SCAN+rVV10", "program": "dft", "known_error": "On molecular and organic crystals with hydrogen in our tests, none with a Hubbard U, it put 14 formation energies 0.1 eV per atom below their measured enthalpies, and made volumes 5% too small, on average. Its competing phases and elements may have used any of our builds. Put on one zero, their energies agreed within 0.13 meV per atom in nine of ten, but about one magnetic run in fifty ended in another state."}, "notes": ["The hull is built from a list of measured and predicted phases of these elements, in the same method. Most of those were relaxed by a learned potential and then loosely by DFT, which in a few left the potential's cell as it was.", "The formation energy leaves out zero-point energy, which matters with so much hydrogen, and in our tests those of compounds rich in N–H bonds lay 0.06 to 0.19 eV per atom below their measured enthalpies.", "The cohesive energy is relative to free atoms, and not to free molecules.", "An organic compound can lie far above the hull and still keep, since its bonds change only over high barriers.", "The groups are judged by their atoms' distances, and leave out bonds to metals.", "A label such as C1 counts that element's sites, in the structure's order.", "The formation energy is relative to graphite, H₂ molecules, O₂ molecules, N₂ molecules and Cl₂ molecules.", "Our list of phases has no other structure of this formula, so none was compared.", "In a crystal of molecules, the gap in r²SCAN+rVV10 was typically 35 to 45% narrower than by G₀W₀ in our tests."], "structure": {"cell": {"a": 8.147, "b": 9.164, "c": 9.511, "alpha": 91.64, "beta": 104.86, "gamma": 105.33}, "sites": [["C", "2i", 0.0217, 0.2594, 0.2472], ["C", "2i", 0.0694, 0.0064, 0.7339], ["C", "2i", 0.0708, 0.6629, 0.8779], ["C", "2i", 0.1082, 0.8701, 0.7079], ["C", "2i", 0.1156, 0.29, 0.7411], ["C", "2i", 0.1342, 0.1732, 0.1931], ["C", "2i", 0.1347, 0.378, 0.3766], ["C", "2i", 0.1648, 0.1487, 0.7099], ["C", "2i", 0.2511, 0.8775, 0.6526], ["C", "2i", 0.273, 0.2311, 0.1329], ["C", "2i", 0.3115, 0.1501, 0.6591], ["C", "2i", 0.3345, 0.3878, 0.1246], ["C", "2i", 0.3546, 0.0178, 0.6303], ["C", "2i", 0.3628, 0.1304, 0.0787], ["H", "2i", -0.0042, 0.2962, 0.6595], ["H", "2i", 0.0273, 0.4282, 0.0927], ["H", "2i", 0.0491, 0.4316, 0.4174], ["H", "2i", 0.0894, 0.2945, 0.8481], ["H", "2i", 0.1445, 0.744, 0.9736], ["H", "2i", 0.1391, 0.9528, 0.1771], ["H", "2i", 0.1632, 0.6135, 0.8424], ["H", "2i", 0.2222, 0.391, 0.7408], ["H", "2i", 0.2042, 0.3252, 0.4651], ["H", "2i", 0.2309, 0.4662, 0.3421], ["H", "2i", 0.398, 0.2584, 0.6466], ["H", "2i", 0.4722, 0.0233, 0.5955], ["H", "2i", 0.4509, 0.8764, 0.0266], ["H", "2i", 0.4858, 0.6985, 0.0101], ["O", "2i", 0.321, 0.9908, 0.0931], ["N", "2i", 0.0761, 0.0253, 0.2091], ["N", "2i", 0.3924, 0.5162, 0.115], ["N", "2i", 0.4891, 0.1926, 0.0153], ["Cl", "2i", 0.3078, 0.7145, 0.6098]], "relaxed_in": "r²SCAN+rVV10", "before_relaxation": {"source": "a measured one from the Crystallography Open Database", "space_group": "P-1", "cell": {"a": 8.226, "b": 9.282, "c": 9.744, "alpha": 92.12, "beta": 104.77, "gamma": 105.29}, "sites": [["C", "2i", 0.0298, 0.2621, 0.2452], ["C", "2i", 0.062, 0.0008, 0.7342], ["C", "2i", 0.0645, 0.6637, 0.877], ["C", "2i", 0.0984, 0.8651, 0.7097], ["C", "2i", 0.1084, 0.2812, 0.7398], ["C", "2i", 0.1405, 0.1759, 0.1913], ["C", "2i", 0.1435, 0.3796, 0.3722], ["C", "2i", 0.1558, 0.1394, 0.7088], ["C", "2i", 0.2383, 0.872, 0.6539], ["C", "2i", 0.2765, 0.2319, 0.1318], ["C", "2i", 0.2983, 0.1398, 0.6567], ["C", "2i", 0.3378, 0.389, 0.1241], ["C", "2i", 0.3399, 0.0089, 0.6282], ["C", "2i", 0.365, 0.1315, 0.0777], ["H", "2i", 0.0027, 0.2839, 0.6668], ["H", "2i", 0.0218, 0.4169, 0.0962], ["H", "2i", 0.0681, 0.4253, 0.4117], ["H", "2i", 0.0865, 0.2829, 0.834], ["H", "2i", 0.1274, 0.739, 0.9597], ["H", "2i", 0.14, 0.964, 0.181], ["H", "2i", 0.1481, 0.6216, 0.8454], ["H", "2i", 0.2053, 0.3688, 0.7387], ["H", "2i", 0.2078, 0.3307, 0.446], ["H", "2i", 0.2268, 0.4577, 0.3397], ["H", "2i", 0.3693, 0.2327, 0.6402], ["H", "2i", 0.437, 0.0122, 0.5913], ["H", "2i", 0.461, 0.863, 0.013], ["H", "2i", 0.483, 0.717, 0.006], ["O", "2i", 0.3245, 0.9944, 0.0925], ["N", "2i", 0.0818, 0.0294, 0.208], ["N", "2i", 0.394, 0.5145, 0.1147], ["N", "2i", 0.4858, 0.192, 0.0127], ["Cl", "2i", 0.2962, 0.7088, 0.6148]]}}, "values": {"formation_energy_eV_per_atom": -0.131, "energy_above_hull_meV_per_atom": 205, "cohesive_energy_eV_per_atom": 4.95, "band_gap_eV": 2.9, "gap_is_direct": false, "least_direct_gap_eV": 3.02, "density_g_per_cm3": 1.39, "volume_Å3_per_atom": 9.98, "magnetic_order": "none", "covalent_groups_of_non_metals_per_formula_unit": {"C14H14ClN3O": 1}, "dimensions_of_bonding": 0, "is_polar": false, "nearest_neighbours_Å": {"H–N": 1.01, "C–H": 1.08, "C–N": 1.16, "C–O": 1.25, "C–C": 1.38, "C–Cl": 1.74}, "neighbours": {"C1": "4 C (1 at 1.52, 1 at 1.53 and 2 at 1.54 Å)", "C2 and C6": "2 C at 1.39 to 1.53 Å and 1 N at 1.34 to 1.39 Å", "C3, C5 and C7": "3 H at 1.09 to 1.10 Å and 1 C at 1.50 to 1.54 Å", "C4, C8 and C10": "3 C at 1.38 to 1.52 Å", "C9": "2 C at 1.38 and 1.39 Å (120° apart) and 1 Cl at 1.74 Å", "C11 and C13": "1 H at 1.08 Å and 2 C at 1.39 to 1.40 Å (C–C–C 120 to 122°)", "C12": "1 N at 1.16 Å and 1 C at 1.40 Å (N–C–C 176°)", "C14": "1 O at 1.25 Å, 1 N at 1.33 Å and 1 C at 1.48 Å", "H1, H2, H3, H4, H5, H7, H8, H9, H10, H11 and H12": "1 C at 1.08 to 1.10 Å", "H6 and H13": "1 N at 1.02 Å, facing 1 O at 1.82 to 1.87 Å (N–H···O 130 to 175°)", "H14": "1 N at 1.01 Å, facing 1 N at 2.04 Å (N–H···N 157°)", "O": "1 C at 1.25 Å", "N1": "1 H at 1.02 Å and 2 C at 1.34 and 1.39 Å (C–N–C 112°)", "N2": "1 C at 1.16 Å", "N3": "2 H at 1.01 and 1.02 Å (117° apart) and 1 C at 1.33 Å", "Cl": "1 C at 1.74 Å"}, "lowest_mixture_of_other_formulas": [{"formula": "C", "share_of_atoms": 0.409}, {"formula": "NH3·H2O", "space_group": "Pbca", "share_of_atoms": 0.212, "formation_energy_eV_per_atom": -0.675}, {"formula": "NH4Cl", "space_group": "P-43m", "share_of_atoms": 0.182, "formation_energy_eV_per_atom": -0.706, "structure_is_from": "the Materials Project"}, {"formula": "NH3", "space_group": "P2_13", "share_of_atoms": 0.121, "formation_energy_eV_per_atom": -0.365, "structure_is_from": "the Materials Project"}, {"formula": "CH4", "space_group": "I-43m", "share_of_atoms": 0.076, "formation_energy_eV_per_atom": -0.258, "structure_is_from": "the Materials Project"}], "energy_above_that_mixture_meV_per_atom": 205}, "measured": ["Measured at 100 K: a = 8.226 Å, b = 9.282 Å, c = 9.744 Å, α = 92.12°, β = 104.77° and γ = 105.29° (Helliwell et al., Acta Crystallographica E, 2012; COD 2233265). The relaxed volume is 4.5% smaller. In the measured cell, the relaxed fractional coordinates put every atom but H within 0.13 Å of its measured place, and every H within 0.28 Å. A measured place of H is often rough, above all where it was found with X-rays, which hardly see H and put it too near the atom that it is bonded to."], "notes_on_the_results": {"notes": ["DFT reaches this structure both by itself and after a learned potential has taken the relaxation's first steps. No distortion of lower symmetry was looked for, except any that an order of spins or orbitals brings, so the crystal may be unstable against one.", "The strongest bonds, judged by their lengths, form separate C₁₄H₁₄ON₃Cl groups, and the shortest contact between those is H–O at 1.87 Å. Between atoms other than H it is O–N at 2.89 Å.", "No moments survive from a start with parallel spins.", "The band gap is indirect, from the zone-boundary point k = (0, 0, 0.5) to the zone-boundary point k = (0.5, 0, 0). The least direct gap lies at the zone-boundary point k = (0.5, 0, 0). Here k is in the reciprocal axes of the conventional cell."]}, "run_times": {"relaxation_and_ground_state": ["The learned potential PET-MAD, first guess at the structure, which DFT may not use (66 atoms): 52 s on 4 vCPUs (AMD EPYC).", "r²SCAN+rVV10 single point, 2 runs (66 atoms, 18 k-points, spin-polarised): 19 to 21 s each on 16 vCPUs (Intel Xeon).", "r²SCAN+rVV10 relaxation, 5 runs (66 atoms): from 15 s (18 k-points, 2 steps) to 71 s (18 k-points, 16 steps) on 16 vCPUs (Intel Xeon), summing to 3.5 min.", "r²SCAN+rVV10 single point with band energies, 3 runs (66 atoms, 18 k-points): from 21 s (bands at 77 k-points) to 25 s (bands at 44 k-points) on 16 vCPUs, summing to 67 s.", "Together these used 87 vCPU-minutes."]}}